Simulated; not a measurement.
{"formula": "AgMn4S8", "space_group": "F-43m", "property": "plasma frequency and Fermi velocity", "method": {"name": "r²SCAN", "program": "The DFT code and BoltzTraP2 26.3.1", "known_error": "In our tests on 28 metals, its plasma frequencies missed the measured ones by 13% in the median and were mostly too high, most of all in the magnets Fe and FeSn, at 1.7 and 2.6 times the measured."}, "notes": ["BoltzTraP2 interpolated the bands from 45 irreducible k-points. The sums over the Fermi surface are at 300 K, without spin–orbit coupling. The plasma frequency is Drude's, unscreened. All electrons are taken to have one mean free path λ, which isn't calculated. Correlations that make electrons heavier are left out.", "These are the figures of the magnetic order that is given, and can change much with that order.", "The remaining notes are on the crystal's structure and ground state.", "Without a U, r²SCAN can turn an insulating sulfide or selenide with moments into a metal, as r²SCAN did GaV₄S₈ in our tests, though most such metals had no gap in HSE06 either.", "r²SCAN can give a metal moments that are too large, or that the real one lacks, and can choose the wrong order."], "structure": {"cell": {"a": 9.974}, "sites": [["Ag", "4a", 0, 0, 0], ["Mn", "16e", 0.3788, 0.3788, 0.3788], ["S", "16e", 0.1393, 0.1393, 0.1393], ["S", "16e", 0.6163, 0.6163, 0.6163]], "relaxed_in": "r²SCAN", "starting_structure": "a calculated one from the Alexandria database"}, "values": {"plasma_frequency_eV": 2.05, "rms_fermi_velocity_1e5_m_per_s": 3.03, "resistivity_times_mean_free_path_1e-16_ohm_m2": 37.0, "spin_polarisation_of_current_percent": 100}, "ground_state": {"method": "r²SCAN", "program": "dft", "energy_above_hull_meV_per_atom": 20, "magnetic_order": "ferromagnetic"}, "notes_on_the_results": {"notes": ["The mean plasma frequency is 2.05 eV for the majority spin and 0.05 eV for the minority spin, which add in squares. In these sums the two spins have 0.33 and 0.00 states per eV and atom. With one relaxation time, the current's spin polarisation is 100%, in favour of the majority spin."]}, "run_times": {"this_property": ["r²SCAN single point with band energies, 3 runs (13 atoms, 432 k-points, spin-polarised): from 13 s (bands at 20 k-points) to 69 s (bands at 320 k-points) on 16 vCPUs (AMD EPYC), summing to 1.7 min.", "BoltzTraP2, band interpolation and Boltzmann transport, 2 runs (13 atoms, 10 bands): 4 s (20 irreducible k-points) and 4 s (45 irreducible k-points) on 4 vCPUs (AMD EPYC).", "Together these used 27 vCPU-minutes."]}}